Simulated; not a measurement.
{"formula": "CuAlSeS", "space_group": "Cc", "property": "spin–orbit splittings at the band edges", "method": {"name": "r²SCAN with spin–orbit coupling", "program": "dft", "known_error": "In our tests on 11 semiconductors with no atom heavier than tellurium, r²SCAN's split-off energies were typically 5% under the measured ones (in Carrier and Wei, arXiv:cond-mat/0403409), while its gaps are usually too narrow, and its spin splittings have had only one test against measurement (Sakano et al., arXiv:1205.3005)."}, "notes": ["The bands, and so the gap, were made self-consistent with spin–orbit coupling, with no atom moved.", "The remaining notes are on the crystal's structure and ground state.", "r²SCAN puts Cu's and Ag's filled d levels too high, so such a compound's gap is typically 0.6 to 1.1 eV too narrow, and can close."], "structure": {"cell": {"a": 7.699, "b": 7.698, "c": 6.584, "beta": 125.29}, "sites": [["Cu", "4a", 0, 0.1403, 0], ["Al", "4a", 0.0209, 0.3812, 0.5003], ["Se", "4a", 0.1401, 0.1245, 0.7501], ["S", "4a", 0.1361, 0.3801, 0.2506]], "relaxed_in": "r²SCAN", "starting_structure": "a calculated one from the Open Quantum Materials Database"}, "values": {"r²SCAN_gap_without_the_coupling_eV": 1.88, "r²SCAN_gap_with_the_coupling_eV": 1.87, "valence_top_at": "Γ", "conduction_bottom_at": "Γ", "valence_spin_splitting_meV": 0, "valence_spin_splitting_coefficient_α_eV_Å": 0.08, "conduction_spin_splitting_meV": 0, "conduction_spin_splitting_coefficient_α_eV_Å": 0.07}, "ground_state": {"method": "r²SCAN", "program": "dft", "energy_above_hull_meV_per_atom": 5, "magnetic_order": "none"}, "notes_on_the_results": {"notes": ["Without the coupling, the valence edge at Γ has three levels within 240 meV. With it, the second pair of levels there lies 202 meV lower than the first, and the third 242 meV lower. The closest fit to one threefold level has a split-off energy of 25 meV. That doesn't count as a value, since unrelated levels can fit so small an energy by chance.", "Without the coupling, the conduction edge isn't a threefold level that lies clear of the other bands, so it gets no split-off energy.", "Spins at the valence edge: the band's two branches lie within 1 meV of each other. Near Γ they part by 2αk, with a linear coefficient α of 0.08 eV Å roughly across [1 0 3] and next to nothing along it. The spins turn the opposite way to k as k goes round the point, in Dresselhaus's pattern. Their component along any one axis makes up at most 52% of their squared length, with each direction of k weighted by its splitting squared. By the same measure, Rashba's pattern makes up 2%.", "Spins at the conduction edge: the band's two branches lie within 1 meV of each other. Near Γ they part by 2αk, with a linear coefficient α of 0.07 eV Å across [3 0 −1] and next to nothing along it. The spins circle round the point at right angles to k, in Rashba's pattern. Their component along any one axis makes up at most 57% of their squared length, with each direction of k weighted by its splitting squared. By the same measure, Rashba's pattern makes up 96%."]}, "run_times": {"this_property": ["r²SCAN+SOC single point with band energies (8 atoms, 60 k-points, with a search for the band edges over many further k-points): 23 s on 16 vCPUs (AMD EPYC)."]}}